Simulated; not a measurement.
{"formula": "Y3Ga4Al4", "space_group": "Immm", "property": "optical response and colour of a metal", "method": {"name": "r²SCAN", "program": "dft", "known_error": "In our tests on 21 metals, its reflectance near 633 nm missed the measured one by 4 percentage points in the median, but by 19 to 28 in copper, TiN and AuAl₂, and in an earlier test by 38 in VN."}, "notes": ["The spectrum is that of independent particles, without local fields or spin–orbit coupling. The free electrons' damping isn't calculated, but taken as 0.1 eV. The transitions between bands are smeared by 0.1 eV, and their lifetimes, which would smooth peaks and dips, are left out.", "A reflectance is a flat surface's at normal incidence, and the colour is that of its mirror reflection in daylight. They and ε are means over polarisations. The film is free-standing and has that mean ε, and the sunlight is AM1.5G. The sphere is far smaller than the wavelength, and a value for a range is a mean over photon energy. The dip is the lowest clear local minimum from 390 to 750 nm, and its place is only rough.", "The lowest plasmon is taken as the first energy at which ε₁ rises through zero with an ε₂ under 2, or under 5 if that zero is sharp. The strongest peak of energy loss can lie far higher. Over 8 eV ε₁ often grazes zero, so the plasmon can be many eV wide, and another zero could have counted. Its energy hasn't been tested against measurement."], "values": {"unscreened_plasma_energy_of_free_electrons_eV": 3.51, "least_unscreened_plasma_energy_over_polarisations_eV": 3.28, "polarisation_of_plasmon_and_onset": "none, as they are those of the mean ε", "lowest_plasmon_eV": 14.35, "interband_onset_eV": null, "reflectance_percent": {"450 nm": 61, "550 nm": 58, "633 nm": 57, "650 nm": 56}, "permittivity_at_633_nm": {"ε1": 3.1, "ε2": 26}, "dip_in_reflectance": {"wavelength_nm": 740, "reflectance_percent": 56}, "interband_ε2": {"0.5 eV": 94, "0.75 eV": 62, "1 eV": 42, "1.25 eV": 26, "1.5 eV": 26, "2 eV": 26, "3 eV": 19, "5 eV": 6.9}, "colour_CIELAB": {"L*": 81, "a*": -1, "b*": -3, "C*": 3}, "sunlight_absorbed_by_an_opaque_piece_percent": 38, "daylight_through_a_10_nm_film_percent": 16, "width_of_hyperbolic_range_eV": 0.0, "absorption_of_a_small_sphere_in_water_um2_per_um3": {"400 to 700 nm": 11, "700 to 1350 nm": 4.9}, "mean_interband_ε2_from_800_to_2500_nm": 46}, "structure": {"cell": {"a": 4.2, "b": 7.081, "c": 14.69}, "sites": [["Y", "2a", 0, 0, 0], ["Y", "4j", 0.5, 0, 0.3736], ["Ga", "4h", 0, 0.1773, 0.5], ["Ga", "4i", 0, 0, 0.2197], ["Al", "8l", 0, 0.3161, 0.3436]], "relaxed_in": "r²SCAN", "starting_structure": "a calculated one from the Alexandria database"}, "ground_state": {"method": "r²SCAN", "program": "dft", "energy_above_hull_meV_per_atom": 85, "magnetic_order": "none"}, "notes_on_the_results": {"notes": ["The free electrons' plasma energy is 3.51 eV (3.6 along a, 3.6 along b and 3.3 along c). The mean ε₁ first rises through zero at 1.41 eV, but with an ε₂ of 26 that is too damped to count as a plasmon. The lowest zero that is sharp, or has little loss, is the plasmon at 14.35 eV.", "The mean ε₂ of the transitions between bands is already over 1 at 0.3 eV, the lowest energy that is looked at, so no onset is given. A clear window, in which it stays under 1 just above the plasmon, is looked for only where the plasmon lies under 5 eV.", "At 633 nm, by axis, ε is 11 + 20i along a, 4.5 + 31i along b and −6.3 + 26i along c. Depending on the polarisation, it reflects 49% along a, 58% along b and 63% along c, a contrast of 14 points.", "The absorption of a small sphere of it in water has no strong, clear peak between 0.5 and 5 eV, but rises to 67 μm² per μm³ by 5 eV. The sphere's plasmon needs ε₁ near −3.5 and a small ε₂.", "From 1.29 eV to 2.71 eV, ε₁ is negative for one polarisation and positive for another, and that is the widest of several such stretches. But to count as hyperbolic it has to be larger in size than ε₂ in both, and no such range is 0.05 eV wide. Within that stretch it comes nearest at 2.44 eV, where ε is 10 + 26i along a, −7.8 + 29i along b and −8.7 + 22i along c."]}, "run_times": {"this_property": ["r²SCAN single point with independent-particle optics (11 atoms, 288 k-points, 144-point k-mesh for the optics, 128 bands, k·p interpolation between the k-points): 2.2 min on 4 vCPUs (Intel Xeon)."]}}